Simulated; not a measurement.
{"formula": "Sc2MnRu5Si2", "space_group": "P4/mbm", "property": "Bader charges", "method": {"name": "r²SCAN, with Bader's analysis of the density", "program": "our DFT code", "known_error": "In our tests on over 100 crystals, our DFT code's and VASP's mean charges of an element differed by 0.01 e in the median, and by about 0.3 e at most, in perchlorates, where our DFT code's match a calculation with all the electrons."}, "notes": ["Sites are numbered by element in the order of the structure's list, and are given only where an element's atoms differ by 0.05 e or more.", "A Bader charge is not an oxidation state: in a salt it's usually smaller, and in an alloy it also counts how the atoms share the space.", "Our own script averages the atoms' charges, and gives any maximum of the density on a bond between two like atoms of a non-metal or metalloid to those atoms.", "Electrons between the atoms, as in an electride, count as an atom's unless the density has a maximum there.", "The remaining notes are on the crystal's structure and ground state.", "r²SCAN can give a metal moments that are too large, or that the real one lacks, and can choose the wrong order."], "caution": "The crystal's structure or ground state is in some doubt; see the notes after the results.", "structure": {"cell": {"a": 9.644, "c": 3.18}, "sites": [["Sc", "4g", 0.1715, 0.6715, 0], ["Mn", "2a", 0, 0, 0], ["Ru", "2c", 0, 0.5, 0.5], ["Ru", "8j", 0.0675, 0.2038, 0.5], ["Si", "4g", 0.3702, 0.8702, 0]], "relaxed_in": "r²SCAN", "starting_structure": "a calculated one from the Alexandria database"}, "values": {"mean_charges_e": {"Sc": 1.63, "Mn": 0.63, "Ru": -1.03, "Si": 0.63}, "charges_of_unlike_sites_e": {"Ru1": -1.12, "Ru2": -1.01}, "mean_basin_volumes_Å3": {"Sc": 10.3, "Mn": 11.2, "Ru": 19.2, "Si": 10.1}}, "ground_state": {"method": "r²SCAN", "program": "our DFT code", "energy_above_hull_meV_per_atom": 30, "magnetic_order": "antiferromagnetic"}, "notes_on_the_results": {"notes": ["The remaining notes are on the crystal's structure and ground state.", "In its magnetic order, a distortion shifts atoms by up to 0.02 Å, which is averaged out in the structure that is given."]}, "run_times": {"this_property": ["Our DFT code, r²SCAN single point with Bader charges (80 atoms, 72 k-points, spin-polarised): 7.8 min on 16 vCPUs (Intel Xeon)."]}}